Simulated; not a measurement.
{"film": "amorphous In–Zn oxide (In:Zn = 5:1)", "defect": "one added H", "method": "Plane-wave PAW DFT in VASP 6.6.1, with the potentials In_d, Ga_d_GW, Zn, O and H, at 450 eV, in a periodic amorphous cell of about 72 metal atoms, made self-consistent at the one k-point (¼, ¼, ¼). Each run begins with a rough one in PBEsol, which in a charged cell gives a BRMIX warning, as it starts from neutral atoms. Every run is a single point at a structure that r²SCAN relaxed in our DFT code, in a cell that a learned potential had quenched. A defect's structure is a minimum from a search about one site. It needn't be the lowest there, nor its charge the stable one. The cell has one defect for about 100 O, and a uniform background cancels any charge. Its O are matched to the perfect film's by the least movement, which also names any vacant site, and a distance from the defect is from the nearest of that site and its H. r²SCAN and LAK are meta-GGAs, and HSE06 is a screened hybrid. A shift is a core electron's binding energy, as XPS sees it, less its element's mean in the perfect cell. An initial-state shift has no hole, and is that of the depth of r²SCAN's 1s level, for the metals too. A shift with the hole comes from the cost in total energy of taking an electron from one atom's O 1s, In 3d, Ga 2p or Zn 2p shell and out of the cell, while the valence electrons relax, without spin, and the atoms and the other core electrons are held. That cost less the 1s level's depth is set against its mean over eight O, or two atoms of that metal, drawn at random from the perfect cell, and the difference is added to the initial-state shift. A defect's cell is aligned with the perfect one on the levels of the half of the atoms that lie furthest from the defect. The atoms described are any hydroxyl's O, the nearest metal to any H on metal and, where electrons are trapped, the nearby metal or pair of metals whose spheres gain most s electrons in r²SCAN. Beside an H, those must also match the metals that hold the electrons in our DFT code. If that leaves no O or no metal, the most changed one is added, which is that within 4 Å whose 1s level the defect moves most, up or down. In, Ga and Zn count as bonded to O within 2.65, 2.35 and 2.5 Å, and to H within 2.45, 2.2 and 2.25, and H to O within 1.3.", "film's_making": "The film is modelled by 7 cubic, periodic and stoichiometric cells of 174 atoms, with no surface and no hydrogen of their own. A learned potential cooled each from a melt, at 30 K/ps from 1,900 to 700 K, at no pressure. Most compositions were cooled more slowly, but those like this one then tend to crystallise. 1 more of this film's cells was dropped for beginning to crystallise. r²SCAN relaxed the cells to zero pressure, though a cube keeps a shear stress of about 1 GPa, and aged them: it put a vacancy (neutral, and +2) or a proton at each O, or a hydride beside each metal atom, relaxed, undid that and relaxed again, and kept any form that was over 0.04 eV lower with no O–O or metal–metal bond. A wider search can still find lower ones. A sputtered or ALD film isn't made so, and its structure may differ.", "known_errors": "An initial-state shift can have the wrong sign beside a defect: in our first 450 or so defects, r²SCAN's hole added 0.4 to 1.0 eV at a hydroxyl, and took 0.3 to 1.0 eV from a metal with trapped electrons, 0.2 ± 0.1 from a hydride's metal and 0.1 ± 0.2 from an O beside a vacancy. Beside a charged defect that was alone, with no free carriers, the shifts would be roughly 0.2 eV higher for each positive charge and lower for each negative one, which can be 100% of them, and that isn't added. The few drawn atoms leave the zero of the shifts with a hole unsure by about 0.04 eV, or 8% of a shift of 0.5 eV. In five defects' cells, a cutoff of 600 eV or four k-points moved r²SCAN's shifts by at most 0.01 eV, or 2% of their mean size. Between gases, such shifts were within about 5% of those of PySCF with all electrons, though each metal had only two or three gases. No larger cell was tried, and no second code has repeated a film.", "lab_check": "Against hydroxyls' measured O 1s shifts in eight crystalline hydroxides and oxyhydroxides, r²SCAN's were 14% (0.16 eV) off on average, mostly too small, which passes our bar of 25%. LAK's and HSE06's were 12% off. In amorphous InGaZnO₄, ZnGa₂O₄ and ZnAl₂O₄, seven separations of O 1s from a metal's line, less the same in that metal's own oxide, were 92% (0.23 eV) off in r²SCAN, which misses that bar, though the sources themselves scatter by 0.1 to 0.3 eV. The shifts of metal–metal bonds in GaSe and InSe had the right sign and were 33% too small, but are too few for a test. No shift at a vacancy or a hydride was checked.", "series": "XPS shifts: added H atoms in amorphous In–Zn oxide (In:Zn = 5:1)", "cell": {"name": "cell 7, site 123", "atoms_with_no_defect": "In60 Zn12 O102", "side_Å": 13.26, "film's_density_g/cm³": 6.63}, "charge": "−1", "hydrogen_is": "H on metal", "atoms_within_4_Å_of_the_defect_or_described_below,_by_their_numbers_in_this_cell,_xyz_in_Å": "H 174: 0.00 0.00 0.00; In 33: -0.42 -0.73 -1.55; Zn 66: 0.20 0.21 1.83; O 113: 1.80 1.18 0.71; O 76: -1.09 -1.31 1.80; O 109: -2.41 0.00 -1.17; O 125: 1.70 0.76 -2.01; O 79: 1.82 -2.10 0.21; In 27: 2.74 -0.31 -0.50; Zn 69: 0.00 -2.78 0.92; In 2: 1.15 2.53 -0.94; O 163: -0.91 -2.72 -0.76; O 144: -0.55 2.08 2.12; In 11: -3.04 -0.41 0.70; O 159: -0.92 2.79 -1.17; Zn 62: -1.64 2.78 0.62; O 108: -1.12 0.23 -3.36; O 170: 0.59 -2.01 -2.87; O 139: 1.44 0.55 3.41; In 31: -2.48 1.83 -2.26; In 53: 1.78 2.49 2.35; O 94: -3.21 1.71 1.33", "about_this_form": ["This form came from a search for H on metal, which usually isn't the lowest at this charge: in r²SCAN a hydroxyl beside a metal–metal bond is often lower."], "atoms": [{"line": "O 1s of atom 109", "is": "the most changed O within 4 Å", "neighbours_(and_how_many_O_each_metal_has)": "In at 2.01 Å (6 O), In at 2.12 Å (6 O), In at 2.16 Å (5 O)", "from_the_defect_Å": 2.68, "in_the_perfect_film": "In at 2.04 Å (6 O), In at 2.12 Å (5 O), In at 2.18 Å (6 O), Zn at 2.49 Å (5 O)", "moved_from_there_Å": 1.02, "initial-state_shift_in_r²SCAN_eV": -0.58, "of_which_the_change_from_the_perfect_film_eV": -0.68, "shift_with_the_hole_eV": {"r²SCAN": -0.59, "LAK": -0.59, "HSE06": -0.62}}, {"line": "In 3d of atom 33", "is": "the nearest metal to an H on metal", "neighbours": "O at 2.10, 2.16, 2.17, 2.19 and 2.63 Å; H at 1.77 Å; nearest metal Zn at 3.24 Å", "from_the_defect_Å": 1.77, "in_the_perfect_film": "O at 2.10, 2.11, 2.12, 2.13 and 2.14 Å; nearest metal In at 3.25 Å", "moved_from_there_Å": 0.13, "initial-state_shift_in_r²SCAN_eV": -0.14, "of_which_the_change_from_the_perfect_film_eV": -0.1, "shift_with_the_hole_eV": {"r²SCAN": -0.36, "LAK": -0.37, "HSE06": -0.39}}], "other_atoms_within_4_Å": {"columns": "the atom (and its neighbours), its distance from the defect in Å, its initial-state shift in r²SCAN, and the change in that from the perfect film, in eV", "rows": ["Zn 66 (4 O and 1 H, was 4 O) 1.85 0.35 0.16", "O 113 (In3Zn) 2.27 -0.33 -0.22", "O 76 (In2Zn2) 2.48 0.43 -0.04", "O 125 (In4, was In3) 2.74 -0.57 -0.36", "O 79 (In3Zn) 2.79 0.14 -0.12", "In 27 (5 O) 2.81 -0.28 -0.18", "Zn 69 (4 O) 2.93 0.13 -0.06", "In 2 (6 O) 2.94 -0.13 -0.21", "O 163 (In2Zn) 2.96 -0.54 -0.27", "O 144 (In2Zn2) 3.02 -0.09 0.04", "In 11 (6 O) 3.15 -0.17 -0.12", "O 159 (In2Zn, was In3Zn) 3.16 -0.08 -0.05", "Zn 62 (4 O, was 5 O) 3.29 0.01 -0.07", "O 108 (In4) 3.55 0.22 -0.29", "O 170 (In4) 3.55 -0.09 0.01", "O 139 (In3Zn) 3.74 -0.17 0.00", "In 31 (6 O) 3.82 -0.32 -0.27", "In 53 (6 O) 3.86 -0.19 -0.06", "O 94 (In3Zn) 3.87 0.13 0.19"]}, "initial-state_shifts_in_r²SCAN_of_the_cell's_102_O": {"mean_change_from_the_perfect_film_of_the_12_within_4_Å_eV": -0.15, "greatest_eV": {"here": 0.71, "at_the_same_sites_in_the_perfect_film": 0.73}, "number_over_+0.8_eV": {"here": 0, "at_the_same_sites_in_the_perfect_film": 0}}, "rough_addition_to_the_shifts_beside_the_defect_if_it_were_alone,_with_no_background_or_free_carriers,_as_a_point_charge_in_the_film's_calculated_static_permittivity_eV": -0.16, "mean_seconds_for_one_hole_on_16_vCPUs,_with_the_last_two_starting_from_r²SCAN's_orbitals": {"the start in PBEsol": 283, "r²SCAN": 436, "LAK": 658, "HSE06": 2728}, "run_times": ["r²SCAN ground state, with core levels and field gradients, in VASP, 2 runs (174 to 175 atoms): 468 to 520 s each on 16 vCPUs (Intel Xeon).", "single points with a core hole in r²SCAN, then LAK, then HSE06, in VASP, 2 runs (175 atoms): 3,520 to 4,697 s each on 16 vCPUs (AMD EPYC).", "LAK ground state, with core levels and field gradients, in VASP (175 atoms): 568 s on 16 vCPUs (AMD EPYC).", "HSE06 ground state, with core levels and field gradients, in VASP (175 atoms): 2,318 s on 16 vCPUs (Intel Xeon)."]}